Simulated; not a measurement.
{"formula": "V3Au", "space_group": "Pm-3n", "property": "phonon-limited electrical resistivity", "method": {"name": "An attempt at harmonic phonons and their coupling to the electrons by linear response in r²SCAN, without spin–orbit coupling, and then at the Boltzmann equation, whose result our own script scales to the converged plasma energy", "program": "dft", "known_error": "In our tests it gave 0.35 to 1.6 times the measured resistivities of 37 compounds, and typically 0.85 times."}, "notes": ["The remaining notes are on the crystal's structure and ground state.", "r²SCAN can give a metal moments that are too large, or that the real one lacks, and can choose the wrong order."], "caution": "Some of these results are doubtful; see the notes after them.", "values": {"resistivity_300K_microohm_cm": null}, "structure": {"cell": {"a": 4.884}, "sites": [["V", "6c", 0.25, 0, 0.5], ["Au", "2a", 0, 0, 0]], "relaxed_in": "r²SCAN", "starting_structure": "a calculated one from the Materials Project"}, "ground_state": {"method": "r²SCAN", "program": "dft", "energy_above_hull_meV_per_atom": 0, "magnetic_order": "antiferromagnetic"}, "notes_on_the_results": {"notes": ["No value is given. The ground state has moments, which a run in PBEsol didn't keep, and this calculation is of the crystal without them.", "Its electrons' mean free path would be only a few atomic spacings, where the Boltzmann equation fails. The run's numbers follow all the same. They may be far off.", "The DFT code relaxed the crystal again in r²SCAN, where its volume is 2.7% smaller. Linear response gave its harmonic phonons and their coupling to the electrons, on a mesh that stands for a supercell 15 Å wide. The electrons' smearing of 0.4 eV, with which the phonons were calculated, can hide a weak charge-density wave. For the sums over the Fermi surface, the phonons and their coupling were interpolated onto a much denser mesh.", "By the Boltzmann equation, phonons give a perfect crystal 212 μΩ cm at 300 K.", "Carriers, in r²SCAN: a plasma energy of 3.25 eV, 2.19 states per eV per atom at the Fermi level, and a root mean square speed of 0.16 × 10⁶ m/s. The density of states is averaged over much less than 0.1 eV, and a mean over that range differs from it.", "Scattering: λ = 1.95, and λ_tr = 2.12 with each collision counted by how much it turns the current. Half of λ_tr comes from phonons under 20.9 meV. The lifetime, by Drude's formula, is 2.19 fs.", "In μΩ cm, the resistivity is 1207 λ_tr over the square of the plasma energy in eV, times 0.95 for how fully 300 K excites the phonons, and times 0.92 for the rest: the current favours the states that scatter least, and the bands change within kT of the Fermi level. With only the temperature and the phonons' excitation changed, as in Ziman's formula, it rises by 0.366% per K at 300 K, and falls to 32.1 μΩ cm at 77 K, where that formula errs high. Half of the resistivity at 77 K comes from phonons under 11.1 meV.", "The mean free path, weighted by the current, is 0.588 nm. That is so short that a real crystal's resistivity would begin to saturate, below this value. A square wire 8 nm wide along an edge of the cubic cell would have 222 μΩ cm, if its walls scatter every electron diffusely. Wires in other directions may differ: in our two tests on cubic metals, they gave up to 7% more in NiAl, and about twice as much in ReO₃.", "By Drude's formula, the resistivity is scaled from the plasma energy on the Fermi surface's mesh to the converged one. The mean free path isn't scaled, and its change with the mesh isn't given. With an eighth of the points on the mesh for the Fermi surface, the resistivity comes out within 1%, and the wire's differs by 1%. The full mesh's density of states is within 3% of the converged one. The phonons' own mesh wasn't refined. The phonons were calculated directly at none of the wavevectors that would double the primitive cell, so an instability there could be missed.", "Its λ is over 1.3, and one so large is often overstated. In our test, three compounds with one got about two to four times the λ that measurements give. The resistivity rises with λ. The Fermi level lies on a narrow peak, where the density of states is 48% above its mean over about 0.2 eV either way. The smeared phonons don't feel that peak, and scattering would wash it out, so λ may be too high. Spin fluctuations are left out, and if they are strong here they would add to the resistivity. Spin–orbit coupling is left out, which may matter with Au.", "The remaining notes are on the crystal's structure and ground state.", "In its magnetic order, a distortion strains the crystal by up to 0.6%, which is averaged out in the structure that is given."]}, "run_times": {"this_property": ["r²SCAN single point, 2 runs (8 atoms): 4 s (5×5×5 k-mesh) and 10 s (864 k-points) on 4 vCPUs (Intel Xeon).", "r²SCAN relaxation (8 atoms, 500 k-points, 5 steps): 21 s on 4 vCPUs (Intel Xeon).", "r²SCAN DFPT electron–phonon coupling with its ground state, Boltzmann resistivity and Eliashberg equations (8 atoms, 6×6×6 k-mesh, 3×3×3 q-mesh, 18×18×18 fine k- and q-mesh): 6.0 min on 60 vCPUs (Intel Xeon).", "Together these used 6.1 vCPU-hours."]}}